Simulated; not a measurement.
{"formula": "GdCoSi3", "space_group": "I4mm", "property": "magnetic moments under pressure", "method": {"name": "r²SCAN, from cells of slightly less and more volume with the shape and atoms relaxed, at 0 K", "program": "dft", "known_error": "In our tests of r²SCAN on three strongly magnetic metals, the net moment's fall with pressure was within 12% of the measured one in two of them, but three times too small in YFe₂, and in 29 crystals whose d ln m/d ln V was 1 or more, another meta-GGA found no magnetic order in half, and typically differed by a factor of two in the rest."}, "notes": ["The remaining notes are on the crystal's structure and ground state.", "r²SCAN can choose the wrong magnetic order in a metal."], "structure": {"cell": {"a": 4.053, "c": 9.51}, "sites": [["Gd", "2a", 0, 0, 0], ["Co", "2a", 0, 0, 0.3428], ["Si", "2a", 0, 0, 0.5749], ["Si", "4b", 0, 0.5, 0.2419]], "relaxed_in": "r²SCAN", "starting_structure": "a calculated one from the Materials Project"}, "values": {"log_moment_slope_with_log_volume": 0.02, "hydrostatic_bulk_modulus_GPa": 129}, "ground_state": {"method": "r²SCAN", "program": "dft", "energy_above_hull_meV_per_atom": 0, "magnetic_order": "antiferromagnetic"}, "notes_on_the_results": {"notes": ["With 2% less and more volume (steps of 0.02 in ln V), and the shape and atoms relaxed, in the same magnetic order, the pressure changes by +2.70 and −2.47 GPa, which is a bulk modulus of 129 GPa. Each 1% of volume changes a by 0.36% and c by 0.28%.", "The integral of the spin density's size, which is 1.47 μB per atom, changes by −0.04% when squeezed and by +0.04% when stretched, so d ln m/d ln V is 0.02."]}, "run_times": {"this_property": ["r²SCAN relaxation in a fixed cell, 5 runs (10 atoms, 576 k-points, spin-polarised): from 17 s (2 steps) to 31 s (4 steps) on 16 vCPUs (AMD EPYC), summing to 2.0 min."]}}